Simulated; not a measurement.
{"formula": "MgZrO3", "space_group": "R3c", "property": "surface energy and band edges", "of": {"face": "(1 0 -1 1)", "terminations": ["O, with Zr at 0.41 Å beneath it as cut", "O, with Mg at 0.40 Å beneath it as cut"]}, "method": {"name": "r²SCAN on a slab", "program": "dft"}, "notes": ["The cut breaks 11.4 Mg–O (2.05 to 2.19 Å) and 11.4 Zr–O (2.04 to 2.20 Å) bonds per nm², for the two new faces together.", "The slab's two sides differ, so its energy and stress are their means, and any pair of numbers is in the order of the terminations.", "The slab is bare and stoichiometric. A learned potential (PET-OMat) chose its cut.", "The remaining notes are on the crystal's structure and ground state.", "The gap in r²SCAN is typically 20 to 30% too narrow, by our tests."], "caution": "Some of these results are doubtful; see the notes after them.", "values": {"mean_surface_energy_J_per_m2": null, "ionisation_energy_eV": null, "electron_affinity_eV": null}, "structure": {"cell": {"a": 5.288, "c": 14.237}, "sites": [["Mg", "6a", 0, 0, 0], ["Zr", "6a", 0, 0, 0.2119], ["O", "18b", 0.0326, 0.3642, 0.2724]], "relaxed_in": "r²SCAN", "starting_structure": "a calculated one from the Alexandria database", "slab": {"atoms": 50, "thickness_A": 21.8, "surface_cell": {"a": 5.29, "b": 5.64, "gamma": 117.9}}}, "ground_state": {"method": "r²SCAN", "program": "dft", "energy_above_hull_meV_per_atom": 48, "magnetic_order": "none"}, "notes_on_the_results": {"notes": ["As cut, the slab has an electric field inside, from a polar cut or from charge that passes between its sides, and it wasn't relaxed. Another termination of this face needn't have one. Such a field tilts a slab's levels, and makes its energy depend on its thickness. So its figures are unreliable, and none is given as a value.", "The remaining notes are on the crystal's structure and ground state.", "Learned potentials relaxed some other structures of this formula and put them higher, and DFT didn't calculate them, so one may still be lower."], "on_the_method": {"known_error": "None applies, since it gives no value."}}, "run_times": {"this_property": ["The learned potential PET-OMat, first guess at the structure, which DFT may not use (10 atoms): 12 s on 4 vCPUs (AMD EPYC).", "The learned potential PET-OMat, screening and relaxations of candidate slabs, 5 runs (at most 128 atoms): from 67 s (1 face) to 6.2 min (13 faces) on 16 vCPUs, summing to 13 min.", "r²SCAN relaxation in a fixed cell, 2 runs (9 k-points, cell with vacuum): 2.8 min (40 atoms, 6 steps) and 4.4 min (60 atoms, 7 steps) on 4 vCPUs.", "r²SCAN relaxation in a fixed cell (40 atoms, 9 k-points, cell with vacuum, 5 steps): 4 s on one H100 GPU.", "r²SCAN single point, 10 runs: from 6 s (10 atoms, 96 k-points) to 4.8 min (20 atoms, 1,008 k-points) on 4 vCPUs, summing to 17 min.", "r²SCAN single point, 2 runs (cell with vacuum): 23 s (50 atoms, 16 k-points) and 4.9 min (120 atoms, 42 k-points) on 16 vCPUs (AMD EPYC).", "r²SCAN single point with band energies (60 atoms, 12 k-points, bands at 29 k-points, cell with vacuum): 5 s on one H100 GPU.", "r²SCAN single point with band energies (10 atoms, 4×4×4 k-mesh, bands at 1 k-point): 4 s on 4 vCPUs (AMD EPYC).", "HSE06 single point with band energies (10 atoms, 4×4×4 k-mesh, bands at 5 k-points): 12 s on 16 vCPUs (AMD EPYC).", "r²SCAN single point, 5 runs: from 10 s (10 atoms, 96 k-points) to 22 s (40 atoms, 6 k-points, cell with vacuum) on 4 vCPUs (AMD EPYC), summing to 83 s.", "r²SCAN single point, 10 runs: from 24 s (50 atoms, 16 k-points, cell with vacuum) to 5.1 min (100 atoms, 60 k-points, cell with vacuum) on 16 vCPUs (AMD EPYC), summing to 13 min.", "HSE06 single point, 2 runs (40 atoms, 6 k-points, cell with vacuum): 49 to 65 s each on 16 vCPUs (AMD EPYC).", "r²SCAN relaxation in a fixed cell (60 atoms, 9 k-points, cell with vacuum, 5 steps): 25 s on 16 vCPUs (AMD EPYC).", "r²SCAN single point with band energies (60 atoms, 12 k-points, bands at 29 k-points, cell with vacuum): 58 s on 16 vCPUs (AMD EPYC).", "Together these used 11 vCPU-hours and 8 s of an H100.", "These runs were for 7 cuts of its faces together."]}}